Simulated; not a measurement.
{"formula": "CrPuO4(OH)2", "space_group": "P-1", "property": "refractive index and optical absorption", "method": {"name": "r²SCAN by independent particles, moved to HSE06's gap, without excitons, local fields, phonons or spin–orbit coupling", "program": "dft", "known_error": "We have no test on magnets, and in our tests on 54 other crystals with direct gaps over 1.2 eV, it missed the refractive index measured below the gap by 3% on average."}, "notes": ["Spin–orbit coupling, which is left out, splits a partly filled f shell, and may change the gap and this spectrum markedly.", "HSE06 can hold up moments and open a false gap in a compound that is really a metal, as many with one d electron or a mixed valence are.", "The onsets share the error of HSE06's gap. We have no test on such magnets, and in our tests on four magnetic dioxides of actinides HSE06 missed the measured gap by 0.3 eV on average.", "Coordinates of k are in the reciprocal axes of the conventional cell.", "The remaining notes are on the crystal's structure and ground state.", "A partly filled 5f shell has several states in r²SCAN, and a calculation can end in one that is up to 0.1 eV per atom above the lowest, with another gap and another ranking of the magnetic orders.", "r²SCAN puts the filled 5f levels of plutonium too high and the empty ones too low, so the real gap may be much wider than r²SCAN's, as it was by 1.5 to 2 eV in our tests of three dioxides.", "r²SCAN can choose the wrong magnetic order, or give one to a crystal that really has none."], "caution": "Some of these results are doubtful; see the notes after them.", "structure": {"cell": {"a": 4.89, "b": 5.089, "c": 5.362, "alpha": 63, "beta": 89.74, "gamma": 63.64}, "sites": [["Cr", "1a", 0, 0, 0], ["Pu", "1f", 0.5, 0, 0.5], ["O", "2i", 0.0782, 0.5367, 0.2313], ["O", "2i", 0.254, 0.8658, 0.7512], ["O", "2i", 0.368, 0.8756, 0.2518], ["H", "2i", 0.115, 0.4732, 0.7764]], "relaxed_in": "r²SCAN", "starting_structure": "a calculated one from the Alexandria database"}, "values": {"refractive_index_at_long_wavelengths": 2.84, "electronic_permittivity": 8.07, "refractive_index_at_589_nm": 2.73, "refractive_index_at_589_nm_by_polarisation": {"at 59° from a": 2.06, "at 32° from c": 2.7, "at 31° from a": 3.36}, "birefringence_at_long_wavelengths": 1.036, "birefringence_at_589_nm": 1.298, "abbe_number": null, "onset_of_direct_absorption_at_1_per_μm_eV": 1.39, "onset_above_band_gap_eV": 0.05, "onset_of_direct_absorption_at_10_per_μm_eV": 1.48, "direct_absorption_at_589_nm_per_μm": 25, "efficiency_of_an_ideal_solar_cell_0.5_μm_thick_by_direct_absorption_percent": 31.9}, "ground_state": {"method": "r²SCAN", "program": "dft", "energy_above_hull_meV_per_atom": 148, "magnetic_order": "ferromagnetic"}, "notes_on_the_results": {"notes": ["Every transition is moved up by 1.12 eV, which makes the least direct gap 1.39 eV, as in HSE06. The band gap in HSE06 is 1.34 eV, and without phonons nothing is absorbed between the two.", "The transition across r²SCAN's least direct gap, at the zone-boundary point k = (0.5, 0.5, 0.5), is weak: its Kane energy 2|p|²/m is 0.22 eV, as a mean over polarisations. No transition at that point up to 3.0 eV higher has a mean Kane energy of 1 eV. But absorption is strong just above that gap, so the transition across the least direct gap doesn't describe the edge.", "Some polarisation reaches 1 per μm at 1.39 eV, and at 1.54 eV all of them do, a spread of 0.15 eV. The first polarisation lies at 41° from a and the last at 46° from b, 78° apart.", "Up to 8 eV, the mean ε₂, smoothed by 0.1 eV, has peaks of 8.0 at 1.7 eV, 4.6 at 4.0 eV and 5.1 at 6.2 eV.", "Light of 589 nm lies above the direct gap, so the index there is the real part of a complex one, which we haven't tested and which can change fast with the wavelength. The mean index doesn't rise from 656 nm to 486, where it is 2.81 and 2.01, so it has no Abbe number.", "Sunlight (AM1.5G) offers 35.0 mA/cm² above the band gap of 1.34 eV, of which a film 500 nm thick on a mirror, with no reflection at its front, absorbs 33.1. With only the radiative loss of a perfect absorber with that gap, a film's efficiency would be 31.9%. That is as uncertain as the absorption near the edge.", "The shift exceeds the gap that it corrects, so the strength of the absorption near the edge is uncertain. Where that absorption is strong, the index is uncertain too, even at long wavelengths. In a magnet one shift for all transitions is crude, and those within an ion's own shell, which colour many such crystals, are missing. With Pu, spin–orbit coupling could lower the edge by anything from almost nothing to about 1.2 eV, and no value from this spectrum is corrected for that. If p, d or f levels of Pu form a band edge, spin–orbit coupling mixes them, which can brighten a weak or forbidden transition, though not one that parity forbids, and can shrink the spread between polarisations. r²SCAN misplaces the f levels of Pu, so the transitions from or to them are unreliable.", "The remaining notes are on the crystal's structure and ground state.", "The ground state's moments on plutonium are the spins alone, without the orbital moments that spin–orbit coupling brings. The real moments on plutonium, and their order, may be quite different, or they may vanish."]}, "run_times": {"this_property": ["HSE06 single point with band energies, 2 runs (10 atoms, 80 k-points, bands at 6 k-points, spin-polarised): 2.0 to 4.0 min each on 16 vCPUs.", "PBEsol+U single point, 8 runs (10 atoms, 3×3×3 k-mesh, spin-polarised): 10 to 21 s each on 4 vCPUs (Intel Xeon), summing to 1.9 min.", "PBEsol+U search for the lowest filling of the orbitals (10 atoms, 3×3×3 k-mesh, spin-polarised, light settings): 69 s on 4 vCPUs (Intel Xeon).", "r²SCAN single point with independent-particle optics, 2 runs (10 atoms, 384 k-points, spin-polarised): 46 s (1 k-point for the optics, 29 empty bands) and 5.1 min (43 empty bands, k·p interpolation between the k-points) on 16 vCPUs (Intel Xeon).", "Together these used 3.4 vCPU-hours."]}}